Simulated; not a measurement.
{"step": "CH3F* → CH3* + F*", "face": "Ni₂Al₃(10-11)", "about": "Part of a network of reactions for the thermal atomic layer deposition of Ni2Al3 on itself. The slab was cut from the crystal at rev-vdW-DF2's lattice (a = 4.023, c = 4.895 Å), and is 8.5 Å thick, with its lowest 56% of atoms held and Al outermost. In rev-vdW-DF2 it had the lowest surface energy of 27 endings of 9 low-index faces that aren't polar, each in its smallest cell, at chemical potentials midway between those of the film's equilibria with its two neighbouring solids. In rev-vdW-DF2's tests of this slab with Cl, CO and an adatom, a finer k-mesh than the energies' moved an energy of adsorption by up to 0.01 eV (0.9%), a wider cell (where the site was the same) by 0.01 eV (0.9%), and more held layers by 0.04 eV (2.9%), where the percentages are of those energies' mean size.", "method": "Plane-wave PAW DFT in our DFT code. rev-vdW-DF2 made the structures and vibrations, from starts that learned potentials proposed, and r²SCAN+rVV10, optB88-vdW and RPBE are single points on those structures. optB88-vdW is close kin to rev-vdW-DF2, so their agreement shows little, and RPBE has no dispersion, so it binds large fragments too weakly. A star marks what is adsorbed. Each fragment is alone in its cell on a clean face, where a film that grows is crowded and rough. Energies are electronic, with no zero-point energy unless they say so. The slab is Al60Ni30, with its lowest 50 atoms held, in a cell of 1.21 nm² by 25 Å, with a dipole correction. Its k-mesh is 2×2 shifted for structures and 3×3 for energies, which are extrapolated from a Gaussian smearing of 0.2 eV. Each energy had a search for lower electronic states. rev-vdW-DF2's also tested for a magnet, and the other methods have spin only where it found one. Wavenumbers are with the slab held still, so by the reduced mass the stretch of a bond to one of its atoms is too low, by up to about half where that atom is much the lighter. Reactants and products are each at their lowest found, and apart, from runs that aren't among those timed here. Free molecules and solids were relaxed in rev-vdW-DF2 too, in cells and meshes of their own, and each method has one cutoff for them and the slab. Atoms count as bonded within 1.22 times the sum of their covalent radii plus 0.1 Å, and hollows of different stacking aren't told apart.", "search": "The learned potential PET-MAD began 18 scans and 40 guesses with the bonds half made, and refined the lowest, which it also tried at 24 other places. Another learned potential climbed from 32 copies of the lowest tops. DFT tried 3 of the lowest paths, and a lower one may exist. Moves between sites and conformers are taken to be faster than the step. One calculator jumped between all these structures, which is the likely cause of any warning on its trajectory's energy.", "known_errors": ["Against 15 barriers of small molecules on Ru, Rh, Ir and NiAl, derived from measurements (three are those of functionals that match molecular beams, one of them RPBE), the mean absolute error was 0.41 eV (46% of the mean size) in rev-vdW-DF2, 0.50 (55%) in r²SCAN+rVV10, 0.35 (39%) in optB88-vdW and 0.16 (18%) in RPBE. On average rev-vdW-DF2 put the 7 from the gas 0.56 eV (77%) too low, the 5 splittings on the surface 0.29 eV (31%) too low and the 3 recombinations 0.28 eV (22%) too high. In rev-vdW-DF2, 29 differences between them of over 0.2 eV (0.87 on average) were 58% off, and 86% had the right sign. So rev-vdW-DF2 missed our pass mark (0.2 eV and 25%, with differences under 50% off and 85% right in sign). RPBE met it. Trends between faces are barely tested. No measured case had a halogen, a precursor or a large ligand, or was on Mo or a silicide.", "A random 162 steps were searched again on PET-MAD alone, about three times as hard and from another seed. In rev-vdW-DF2 its top was over 0.1 eV lower (about 14% of a typical barrier) in 24, and that much higher in 11. Only 10 of the lower ones were converged saddles that lead to the products, and those were at most 0.5 eV lower.", "As a test of the program alone, VASP made r²SCAN+rVV10 single points on the same structures for 1099 steps of smaller fragments without spin. Its barriers differed from our DFT code's by a mean 0.004 eV (0.6% of their mean size), and by at most 0.03."], "outcome": "The top is a saddle that was converged on DFT's forces, with a negative curvature along its mode. DFT relaxations from its two sides gave the structures before and after it. Those could stop at 0.05 eV/Å, so either may be a shelf and no true minimum.", "top_above_the_reactants_eV": {"rev-vdW-DF2": 0.31, "r²SCAN+rVV10": 0.33, "optB88-vdW": 0.26, "RPBE": 0.31, "range": "0.07 eV, 23% of their mean size (0.07 eV without RPBE)"}, "top_above_the_free_molecule_eV": {"rev-vdW-DF2": -0.05, "r²SCAN+rVV10": -0.11, "optB88-vdW": -0.14, "RPBE": 0.3, "range": "0.44 eV, 293% of their mean size (0.09 eV without RPBE)", "signs": "differ, but only by RPBE's"}, "reaction_energy_eV": {"rev-vdW-DF2": -3.02, "r²SCAN+rVV10": -3.17, "optB88-vdW": -3.12, "RPBE": -2.96, "range": "0.21 eV, 7% of their mean size (0.15 eV without RPBE)", "signs": "agree"}, "rates": {"about": "By transition-state theory, at kT/h over the highest in free energy of the top and the two sides, with no tunnelling, diffusion or count of equivalent paths. Where two fragments meet, a constant is per site, and is to be multiplied by both coverages. The adsorbate's atoms vibrate harmonically on a rigid slab, with imaginary modes and those under 50 cm⁻¹ raised to that, which understates the entropy of what is loosely bound.", "°C": [200, 300, 400], "forward": {"rev-vdW-DF2_zero_point_change_to_the_top_eV": -0.1, "rev-vdW-DF2_prefactor_over_the_top_at_300_°C_per_s": "1.1e+13", "log10_rate_constant_per_s": {"rev-vdW-DF2": [10.7, 11.2, 11.5], "r²SCAN+rVV10": [10.5, 11.0, 11.4], "optB88-vdW": [11.3, 11.7, 11.9], "RPBE": [10.7, 11.2, 11.6], "range": [0.8, 0.7, 0.5], "range_without_RPBE": [0.8, 0.7, 0.5]}}, "backward": {"rev-vdW-DF2_zero_point_change_to_the_top_eV": -0.01, "rev-vdW-DF2_prefactor_over_the_top_at_300_°C_per_s": "8.3e+13", "log10_rate_constant_per_s": {"rev-vdW-DF2": [-21.6, -15.4, -11.0], "r²SCAN+rVV10": [-23.4, -16.9, -12.2], "optB88-vdW": [-22.1, -15.7, -11.3], "RPBE": [-20.9, -14.8, -10.5], "range": [2.5, 2.1, 1.7], "range_without_RPBE": [1.8, 1.5, 1.2]}}, "from_the_gas": {"about": "Of an ideal gas that is trapped at every collision, and then either leaves or takes this step, on 15 sites a nm².", "collisions_per_site_and_s_at_10_Pa": [14000.0, 13000.0, 12000.0], "log10_chance_per_collision": {"rev-vdW-DF2": [-0.7, -0.7, -0.7], "r²SCAN+rVV10": [-0.3, -0.3, -0.4], "optB88-vdW": [-0.2, -0.2, -0.3], "RPBE": [-4.3, -3.7, -3.2], "range": [4.1, 3.5, 2.9], "range_without_RPBE": [0.5, 0.5, 0.4]}}}, "in_rev-vdW-DF2": {"apart": {"CH3F*": "F to 1 Al", "CH3*": "C to 1 Al", "F*": "F to 2 Al"}, "along_the_path": {"before": {"eV_against_the_top_on_the_structures_mesh": -0.34, "parting_C1–F5_Å": 1.45, "bonded": "F to 1 Al"}, "top": {"eV_against_the_top_on_the_structures_mesh": 0.0, "parting_C1–F5_Å": 1.81, "bonded": "F to 1 Al"}, "after": {"eV_against_the_top_on_the_structures_mesh": -2.83, "parting_C1–F5_Å": 3.34, "bonded": "C to 1 Al; F to 1 Al"}}, "at_the_top": {"bonds_to_the_slab_Å": {"F5–Al(s)": [1.84]}, "own_bonds_Å": {"C1–H2": 1.09, "C1–H3": 1.09, "C1–H4": 1.09}, "bader_charge_e": -0.48, "bader_charges_e": {"C1": 0.12, "H2": 0.06, "H3": 0.07, "H4": 0.07, "F5": -0.78}, "work_function_eV": {"clean": 3.87, "with_it": 3.54}, "moment_of_the_cell_μB": 0.45, "largest_move_of_a_slab_atom_Å": 0.31, "wavenumbers_cm-1": "412i 11i 31 64 82 135 325 750 764 1064 1374 1376 3013 3176 3198", "structure_Å": "C1 0.00 0.00 3.37; H2 -0.56 -0.78 2.85; H3 -0.57 0.76 3.91; H4 0.99 -0.25 3.74; F5 0.49 1.02 1.97; Al(s) 0.29 0.67 0.17"}}, "notes": ["The top's structure and vibrations were found without spin. Its single point has spin, which lowers it by 0.04 eV in rev-vdW-DF2.", "No barrier was sought between the gas and its adsorbed state."], "doubts": ["Some of these results are doubtful; see the notes after them."], "notes_on_the_results": {"doubts": ["The top has a force of 0.58 eV/Å in the run that gave its energy."]}, "run_times": ["a search for a fragment's poses with the learned potential PET-MAD (95 atoms): 191 s on 16 vCPUs (AMD EPYC).", "a search for a step's saddles with the learned potential PET-MAD (95 atoms): 1,593 s on 16 vCPUs (Intel Xeon).", "rev-vdW-DF2 search for a saddle and its ends in our DFT code, with the learned potential PET-MAD choosing the steps, 2 runs (95 atoms): 555 to 950 s each on 16 vCPUs (AMD EPYC).", "rev-vdW-DF2 relaxation of a slab in our DFT code (90 atoms): 31 s on 16 vCPUs (AMD EPYC).", "rev-vdW-DF2 single point on a slab in our DFT code, with a search for lower electronic states, 3 runs (90 to 95 atoms): 43 to 1,081 s each on 16 vCPUs (Intel Xeon).", "r²SCAN+rVV10 single point on a slab in our DFT code, with a search for lower electronic states, 2 runs (90 to 95 atoms): 135 to 1,426 s each on 16 vCPUs (AMD EPYC, Intel Xeon).", "optB88-vdW single point on a slab in our DFT code, with a search for lower electronic states, 2 runs (90 to 95 atoms): 32 to 626 s each on 16 vCPUs (AMD EPYC, Intel Xeon).", "RPBE single point on a slab in our DFT code, with a search for lower electronic states, 2 runs (90 to 95 atoms): 42 to 568 s each on 16 vCPUs (AMD EPYC, Intel Xeon).", "searches for saddles and their ends with a learned potential, and not DFT (95 atoms): 37 s on one shared H100.", "rev-vdW-DF2 force constants of an adsorbate by finite differences in our DFT code (95 atoms): 413 s on 16 vCPUs (AMD EPYC)."]}